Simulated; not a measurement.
{"material": "amorphous Si₀.₇Zn₀.₃O₁.₇ on 3C-SiC", "family": "amorphous insulators on silicon, germanium and other cubic channels", "design": {"channel": "3C-SiC", "host": "Si", "guest": "Zn", "share": 0.3, "nitrogen": 0}, "what": "one periodic stack of amorphous Si₀.₇Zn₀.₃O₁.₇ and 3C-SiC(001), with two interfaces", "formula": "Zn11C60O81Si95", "method": "A stack is periodic, with two abrupt interfaces on 3C-SiC(001), and has no native oxide, interlayer, hydrogen or fixed charge. Both of the channel's faces end in Si. The insulator has just enough extra anions to take the electrons of the faces' cut bonds. The insulator was melted and quenched between the faces by the learned potential PET-MAD, with every mass set to 25 u, under restraints that keep the channel whole, its back bonds free of anions, the anions apart and the film unpolarised. Then r²SCAN relaxed it for up to about eight steps at one k-point, with the channel's inner planes held, and lined up the two sides by the potentials at their atoms. The insulator's edges are medians over 6 cells of the glass alone, which PET-MAD quenched and r²SCAN relaxed. They are from PBE0 with 1/ε∞ of exact exchange, in one snapshot of PET-MAD's zero-point and 300 K vibrations. The channel's edges are HSE06's at r²SCAN's lattice, with the valence edge raised as spin–orbit coupling raises r²SCAN's. The code is our DFT code, but for the channel's lattice and spin–orbit shift and the glass's ε∞, which are VASP's.", "check_against_measurements": {"summary": "This method failed its check, against internal photoemission from one group on 12 channels and photoemission from seven groups on silicon. Between channels, a change in the insulator's conduction edge over the channel's valence edge was 0.68 eV off (root mean square), where 0.5 was allowed and predicting no change gives 0.70. A change of insulator was 0.69 eV off for electrons, against 0.64, and 0.87 for holes, against 0.92. Without silica, both were about twice as far off as predicting no change. Against internal photoemission, the conduction edges of insulators other than silica lay 0.5 eV too low on silicon, on average, and 0.5 eV too high on germanium. Barriers for holes were 0.7 eV too high on average, and Al₂O₃'s and HfO₂'s on silicon 0.9 to 2.3 eV too high. Nine of the alloy channels weren't compared, SiGe among them. The channel's gap, which the barrier for electrons subtracts, is unchecked, as are the density, the permittivity and the bonds.", "properties": {}}, "caveats": ["The potential feels no long-range field, and it sets where the ions near the interface end up, and so the interface's dipole. Melting eight pairs again in r²SCAN moved their mean barriers by up to 0.7 eV, and the standard errors leave that out.", "A stack has a gap if r²SCAN gives it over 0.3 eV at its one k-point. The others are averaged in, and the mean is unsound if they are the majority.", "By our own rule, a cell is partly crystallised if its cations' strongest Bragg peak is over half a perfect crystal's. Glassy ones have 0.15 to 0.4 of it, and some lie between.", "The hybrid's gaps of these glasses can miss those of real films by about 2 eV either way. Silica's is 9.9 eV against a measured 8.9 (Afanas'ev and Stesmans, 2000)."], "against_photoemission": "This very pair wasn't compared. In the check's SiO₂ on 3C-SiC, the insulator's conduction edge over the channel's valence edge is within 0.1 eV of one group's measured value, and the barrier for holes is 1.09 eV above what follows from that group's gap of the insulator. This design may miss by another amount.", "this_stack": {"electron_barrier_ev": 2.62, "hole_barrier_ev": 2.759, "r2scan_gap_at_one_k_point_ev": 2.609}, "mean_of_all_stacks": {"electron_barrier_ev": 2.589, "hole_barrier_ev": 2.79, "percent_with_a_gap": 100.0}, "partly_crystallised": false, "strongest_bragg_peak_of_the_cations": 0.204, "mean_atom_of_the_channel_faces": {"bonds_to_insulator_anions": 2.0, "bonds_to_insulator_cations": 0.0, "bonds_along_the_face": 0.0, "share_with_under_four_bonds": 0.0}, "largest_force_left_ev_angstrom": 0.14, "quench_ps": 15.0, "structure_from_learned_potential": {"lattice_angstrom": [[8.708, 4.354, 0.0], [-4.354, 8.708, 0.0], [0.0, 0.0, 33.071]], "sites_fractional": [["Si", 0.002, 0.001, 0.3877], ["Si", 0.2794, 0.0852, 0.3947], ["Si", 0.2046, 0.3999, 0.3925], ["Si", 0.4977, 0.5021, 0.3945], ["Si", 0.364, 0.7834, 0.3987], ["Si", 0.7251, 0.9148, 0.3971], ["Si", 0.6272, 0.2239, 0.4032], ["Si", 0.9142, 0.3037, 0.3896], ["Si", 0.7925, 0.5993, 0.3941], ["Si", 0.0794, 0.6946, 0.3906], ["C", 0.2543, 0.2451, 0.3627], ["C", 0.3451, 0.9409, 0.3636], ["C", 0.4421, 0.6511, 0.3633], ["C", 0.5539, 0.3502, 0.3644], ["C", 0.6501, 0.0592, 0.3668], ["C", 0.7447, 0.7553, 0.3636], ["C", 0.8502, 0.4529, 0.3609], ["C", 0.9534, 0.153, 0.3579], ["C", 0.046, 0.8469, 0.3582], ["C", 0.1457, 0.5463, 0.3606], ["Si", 0.1045, 0.2007, 0.3275], ["Si", 0.1993, 0.8969, 0.3279], ["Si", 0.2976, 0.5993, 0.3286], ["Si", 0.4046, 0.2975, 0.3301], ["Si", 0.5, 1.0, 0.3319], ["Si", 0.5952, 0.7033, 0.3304], ["Si", 0.6995, 0.3999, 0.329], ["Si", 0.7971, 0.1025, 0.3289], ["Si", 0.8942, 0.7991, 0.328], ["Si", 0.9983, 0.4997, 0.3276], ["C", 0.15, 0.05, 0.2962], ["C", 0.45, 0.15, 0.2962], ["C", 0.35, 0.45, 0.2962], ["C", 0.65, 0.55, 0.2962], ["C", 0.55, 0.85, 0.2962], ["C", 0.85, 0.95, 0.2962], ["C", 0.75, 0.25, 0.2962], ["C", 0.05, 0.35, 0.2962], ["C", 0.95, 0.65, 0.2962], ["C", 0.25, 0.75, 0.2962], ["Si", 0.0, 0.0, 0.2633], ["Si", 0.3, 0.1, 0.2633], ["Si", 0.2, 0.4, 0.2633], ["Si", 0.5, 0.5, 0.2633], ["Si", 0.4, 0.8, 0.2633], ["Si", 0.7, 0.9, 0.2633], ["Si", 0.6, 0.2, 0.2633], ["Si", 0.9, 0.3, 0.2633], ["Si", 0.8, 0.6, 0.2633], ["Si", 0.1, 0.7, 0.2633], ["C", 0.25, 0.25, 0.2304], ["C", 0.35, 0.95, 0.2304], ["C", 0.45, 0.65, 0.2304], ["C", 0.55, 0.35, 0.2304], ["C", 0.65, 0.05, 0.2304], ["C", 0.75, 0.75, 0.2304], ["C", 0.85, 0.45, 0.2304], ["C", 0.95, 0.15, 0.2304], ["C", 0.05, 0.85, 0.2304], ["C", 0.15, 0.55, 0.2304], ["Si", 0.1, 0.2, 0.1975], ["Si", 0.2, 0.9, 0.1975], ["Si", 0.3, 0.6, 0.1975], ["Si", 0.4, 0.3, 0.1975], ["Si", 0.5, 1.0, 0.1975], ["Si", 0.6, 0.7, 0.1975], ["Si", 0.7, 0.4, 0.1975], ["Si", 0.8, 0.1, 0.1975], ["Si", 0.9, 0.8, 0.1975], ["Si", 1.0, 0.5, 0.1975], ["C", 0.15, 0.05, 0.1646], ["C", 0.45, 0.15, 0.1646], ["C", 0.35, 0.45, 0.1646], ["C", 0.65, 0.55, 0.1646], ["C", 0.55, 0.85, 0.1646], ["C", 0.85, 0.95, 0.1646], ["C", 0.75, 0.25, 0.1646], ["C", 0.05, 0.35, 0.1646], ["C", 0.95, 0.65, 0.1646], ["C", 0.25, 0.75, 0.1646], ["Si", 0.0, 0.0, 0.1317], ["Si", 0.3, 0.1, 0.1317], ["Si", 0.2, 0.4, 0.1317], ["Si", 0.5, 0.5, 0.1317], ["Si", 0.4, 0.8, 0.1317], ["Si", 0.7, 0.9, 0.1317], ["Si", 0.6, 0.2, 0.1317], ["Si", 0.9, 0.3, 0.1317], ["Si", 0.8, 0.6, 0.1317], ["Si", 0.1, 0.7, 0.1317], ["C", 0.25, 0.25, 0.0987], ["C", 0.35, 0.95, 0.0987], ["C", 0.45, 0.65, 0.0987], ["C", 0.55, 0.35, 0.0987], ["C", 0.65, 0.05, 0.0987], ["C", 0.75, 0.75, 0.0987], ["C", 0.85, 0.45, 0.0987], ["C", 0.95, 0.15, 0.0987], ["C", 0.05, 0.85, 0.0987], ["C", 0.15, 0.55, 0.0987], ["Si", 0.0998, 0.203, 0.0663], ["Si", 0.1984, 0.904, 0.0674], ["Si", 0.2972, 0.6007, 0.0639], ["Si", 0.4017, 0.3006, 0.0637], ["Si", 0.5013, 0.9976, 0.0673], ["Si", 0.5998, 0.698, 0.0664], ["Si", 0.6958, 0.3983, 0.0643], ["Si", 0.7977, 0.1003, 0.0661], ["Si", 0.902, 0.7997, 0.0661], ["Si", 0.0036, 0.5018, 0.0644], ["C", 0.148, 0.0527, 0.0346], ["C", 0.4519, 0.1422, 0.0338], ["C", 0.348, 0.4514, 0.026], ["C", 0.6479, 0.5507, 0.0315], ["C", 0.5516, 0.8487, 0.0348], ["C", 0.8499, 0.95, 0.0346], ["C", 0.7424, 0.2464, 0.0301], ["C", 0.0502, 0.35, 0.0314], ["C", 0.9569, 0.6533, 0.0301], ["C", 0.2476, 0.7595, 0.0342], ["Si", 0.9932, 0.0165, 0.0028], ["Si", 0.301, 0.0913, 0.0026], ["Si", 0.1968, 0.3733, 0.9937], ["Si", 0.4978, 0.53, 0.9946], ["Si", 0.3978, 0.8119, 0.0029], ["Si", 0.7063, 0.8834, 0.0029], ["Si", 0.6001, 0.16, 0.9979], ["Si", 0.8958, 0.3027, 0.0002], ["Si", 0.8024, 0.5971, 0.0002], ["Si", 0.0997, 0.7404, 0.9986], ["O", 0.0575, 0.3461, 0.4158], ["O", 0.458, 0.4704, 0.4916], ["O", 0.9731, 0.6923, 0.8268], ["Si", 0.9597, 0.9974, 0.624], ["O", 0.9046, 0.8868, 0.8769], ["Zn", 0.4989, 0.3118, 0.7733], ["O", 0.6197, 0.7482, 0.5026], ["O", 0.8139, 0.1502, 0.8498], ["Si", 0.4454, 0.5555, 0.7187], ["O", 0.5991, 0.1245, 0.5954], ["O", 0.3862, 0.3424, 0.8975], ["O", 0.6469, 0.2891, 0.8927], ["Si", 0.1389, 0.5767, 0.9239], ["O", 0.9461, 0.1572, 0.9774], ["Si", 0.3409, 0.0549, 0.483], ["O", 0.4398, 0.7779, 0.442], ["Si", 0.8699, 0.9966, 0.8398], ["O", 0.2109, 0.7422, 0.417], ["Si", 0.5268, 0.3296, 0.9234], ["O", 0.8047, 0.1866, 0.5454], ["Zn", 0.107, 0.8828, 0.703], ["O", 0.8884, 0.5736, 0.6266], ["O", 0.0328, 0.5581, 0.7617], ["O", 0.8583, 0.4553, 0.4778], ["O", 0.4253, 0.4382, 0.6834], ["O", 0.71, 0.6269, 0.567], ["O", 0.3751, 0.9372, 0.6849], ["Si", 0.9403, 0.0955, 0.5403], ["O", 0.4828, 0.9799, 0.4976], ["O", 0.6629, 0.0184, 0.9771], ["O", 0.2897, 0.5945, 0.7338], ["O", 0.1788, 0.6814, 0.9596], ["O", 0.3471, 0.451, 0.416], ["Zn", 0.2184, 0.5271, 0.7848], ["Si", 0.6422, 0.0379, 0.6357], ["Si", 0.3612, 0.4695, 0.866], ["O", 0.1347, 0.6485, 0.5996], ["O", 0.0073, 0.0178, 0.8127], ["O", 0.75, 0.9191, 0.8156], ["Si", 0.6571, 0.5673, 0.842], ["O", 0.8765, 0.9548, 0.4157], ["Zn", 0.5513, 0.5902, 0.5328], ["O", 0.0377, 0.159, 0.5067], ["O", 0.2789, 0.9837, 0.8029], ["O", 0.8065, 0.0426, 0.6375], ["Si", 0.1331, 0.9787, 0.7828], ["Si", 0.8122, 0.512, 0.5862], ["O", 0.3234, 0.1956, 0.6634], ["Si", 0.2951, 0.6053, 0.6027], ["O", 0.9338, 0.4835, 0.554], ["Zn", 0.7891, 0.7795, 0.5337], ["O", 0.8317, 0.7555, 0.7579], ["O", 0.0934, 0.8183, 0.7646], ["Si", 0.9616, 0.5368, 0.5073], ["Si", 0.9745, 0.7045, 0.7781], ["O", 0.5762, 0.8884, 0.758], ["O", 0.6452, 0.5529, 0.4165], ["Si", 0.4608, 0.8057, 0.6638], ["Zn", 0.9833, 0.3053, 0.4772], ["O", 0.5497, 0.4645, 0.952], ["Si", 0.4897, 0.3064, 0.4909], ["Zn", 0.1107, 0.5508, 0.7073], ["O", 0.5593, 0.2587, 0.4477], ["Zn", 0.117, 0.1791, 0.6947], ["O", 0.7213, 0.3748, 0.5957], ["Si", 0.3013, 0.3643, 0.6608], ["O", 0.0611, 0.7096, 0.6756], ["O", 0.3655, 0.7184, 0.6323], ["O", 0.2517, 0.2244, 0.9767], ["O", 0.508, 0.5477, 0.8629], ["O", 0.1491, 0.3718, 0.6831], ["O", 0.4476, 0.6797, 0.977], ["O", 0.6522, 0.914, 0.4401], ["O", 0.2946, 0.4431, 0.6176], ["O", 0.1359, 0.4353, 0.9509], ["Si", 0.6738, 0.2427, 0.5685], ["O", 0.3492, 0.9512, 0.978], ["O", 0.8939, 0.9433, 0.5259], ["O", 0.3495, 0.2157, 0.4979], ["O", 0.3738, 0.0797, 0.434], ["O", 0.5794, 0.1157, 0.6746], ["O", 0.7192, 0.416, 0.8289], ["O", 0.788, 0.2516, 0.4174], ["O", 0.9562, 0.7021, 0.5061], ["O", 0.0118, 0.0823, 0.5851], ["O", 0.1124, 0.4801, 0.4935], ["O", 0.582, 0.8808, 0.6373], ["O", 0.9393, 0.6504, 0.4156], ["O", 0.2211, 0.9518, 0.4924], ["Si", 0.4267, 0.1001, 0.6931], ["Si", 0.9072, 0.7188, 0.8717], ["O", 0.1194, 0.0533, 0.7383], ["O", 0.0373, 0.881, 0.9772], ["O", 0.5682, 0.1964, 0.8152], ["O", 0.5105, 0.6923, 0.6964], ["O", 0.5328, 0.4842, 0.753], ["Si", 0.5471, 0.8529, 0.4727], ["Si", 0.0081, 0.6901, 0.629], ["Si", 0.6856, 0.2584, 0.8454], ["O", 0.13, 0.0493, 0.4148], ["O", 0.8481, 0.4497, 0.9772], ["O", 0.2486, 0.5693, 0.8877], ["O", 0.7588, 0.6447, 0.8738], ["O", 0.9975, 0.6353, 0.9049], ["O", 0.5232, 0.2143, 0.9579], ["Si", 0.692, 0.8102, 0.7823], ["O", 0.7532, 0.7429, 0.9774], ["O", 0.3643, 0.6068, 0.5582], ["O", 0.3087, 0.4229, 0.8219], ["O", 0.6388, 0.6726, 0.8051], ["Zn", 0.2802, 0.5111, 0.5137], ["Zn", 0.0581, 0.8669, 0.4994], ["Zn", 0.4585, 0.0156, 0.7839], ["O", 0.0621, 0.0222, 0.6614], ["O", 0.5752, 0.2909, 0.5324], ["O", 0.9492, 0.8348, 0.6125], ["O", 0.4208, 0.1556, 0.7386]]}, "structure_after_r2scan": {"lattice_angstrom": [[8.708, 4.354, 0.0], [-4.354, 8.708, 0.0], [0.0, 0.0, 33.071]], "sites_fractional": [["Si", 0.002, 0.0005, 0.3882], ["Si", 0.28, 0.0851, 0.3962], ["Si", 0.2069, 0.4006, 0.393], ["Si", 0.4995, 0.5015, 0.3946], ["Si", 0.3655, 0.7817, 0.3991], ["Si", 0.7254, 0.9147, 0.3963], ["Si", 0.6299, 0.2237, 0.4023], ["Si", 0.9157, 0.3039, 0.3902], ["Si", 0.7942, 0.5995, 0.394], ["Si", 0.0809, 0.6951, 0.3908], ["C", 0.255, 0.2448, 0.3635], ["C", 0.3467, 0.9416, 0.3647], ["C", 0.4433, 0.6507, 0.3635], ["C", 0.5549, 0.3501, 0.3642], ["C", 0.6515, 0.0598, 0.3664], ["C", 0.7457, 0.7552, 0.3634], ["C", 0.8515, 0.4525, 0.3611], ["C", 0.9545, 0.1532, 0.3585], ["C", 0.0466, 0.8473, 0.3585], ["C", 0.147, 0.5463, 0.3609], ["Si", 0.105, 0.2006, 0.3279], ["Si", 0.2003, 0.8974, 0.3284], ["Si", 0.2984, 0.5994, 0.3288], ["Si", 0.4048, 0.2974, 0.3304], ["Si", 0.5003, 0.0002, 0.332], ["Si", 0.5958, 0.703, 0.3304], ["Si", 0.7004, 0.4001, 0.3291], ["Si", 0.7986, 0.1031, 0.329], ["Si", 0.8954, 0.7995, 0.3281], ["Si", 0.9993, 0.4998, 0.3279], ["C", 0.15, 0.05, 0.2962], ["C", 0.45, 0.15, 0.2962], ["C", 0.35, 0.45, 0.2962], ["C", 0.65, 0.55, 0.2962], ["C", 0.55, 0.85, 0.2962], ["C", 0.85, 0.95, 0.2962], ["C", 0.75, 0.25, 0.2962], ["C", 0.05, 0.35, 0.2962], ["C", 0.95, 0.65, 0.2962], ["C", 0.25, 0.75, 0.2962], ["Si", 0.0, 0.0, 0.2633], ["Si", 0.3, 0.1, 0.2633], ["Si", 0.2, 0.4, 0.2633], ["Si", 0.5, 0.5, 0.2633], ["Si", 0.4, 0.8, 0.2633], ["Si", 0.7, 0.9, 0.2633], ["Si", 0.6, 0.2, 0.2633], ["Si", 0.9, 0.3, 0.2633], ["Si", 0.8, 0.6, 0.2633], ["Si", 0.1, 0.7, 0.2633], ["C", 0.25, 0.25, 0.2304], ["C", 0.35, 0.95, 0.2304], ["C", 0.45, 0.65, 0.2304], ["C", 0.55, 0.35, 0.2304], ["C", 0.65, 0.05, 0.2304], ["C", 0.75, 0.75, 0.2304], ["C", 0.85, 0.45, 0.2304], ["C", 0.95, 0.15, 0.2304], ["C", 0.05, 0.85, 0.2304], ["C", 0.15, 0.55, 0.2304], ["Si", 0.1, 0.2, 0.1975], ["Si", 0.2, 0.9, 0.1975], ["Si", 0.3, 0.6, 0.1975], ["Si", 0.4, 0.3, 0.1975], ["Si", 0.5, 1.0, 0.1975], ["Si", 0.6, 0.7, 0.1975], ["Si", 0.7, 0.4, 0.1975], ["Si", 0.8, 0.1, 0.1975], ["Si", 0.9, 0.8, 0.1975], ["Si", 1.0, 0.5, 0.1975], ["C", 0.15, 0.05, 0.1646], ["C", 0.45, 0.15, 0.1646], ["C", 0.35, 0.45, 0.1646], ["C", 0.65, 0.55, 0.1646], ["C", 0.55, 0.85, 0.1646], ["C", 0.85, 0.95, 0.1646], ["C", 0.75, 0.25, 0.1646], ["C", 0.05, 0.35, 0.1646], ["C", 0.95, 0.65, 0.1646], ["C", 0.25, 0.75, 0.1646], ["Si", 0.0, 0.0, 0.1317], ["Si", 0.3, 0.1, 0.1317], ["Si", 0.2, 0.4, 0.1317], ["Si", 0.5, 0.5, 0.1317], ["Si", 0.4, 0.8, 0.1317], ["Si", 0.7, 0.9, 0.1317], ["Si", 0.6, 0.2, 0.1317], ["Si", 0.9, 0.3, 0.1317], ["Si", 0.8, 0.6, 0.1317], ["Si", 0.1, 0.7, 0.1317], ["C", 0.25, 0.25, 0.0987], ["C", 0.35, 0.95, 0.0987], ["C", 0.45, 0.65, 0.0987], ["C", 0.55, 0.35, 0.0987], ["C", 0.65, 0.05, 0.0987], ["C", 0.75, 0.75, 0.0987], ["C", 0.85, 0.45, 0.0987], ["C", 0.95, 0.15, 0.0987], ["C", 0.05, 0.85, 0.0987], ["C", 0.15, 0.55, 0.0987], ["Si", 0.1003, 0.2025, 0.0662], ["Si", 0.1986, 0.9035, 0.0675], ["Si", 0.2979, 0.6002, 0.064], ["Si", 0.4021, 0.3002, 0.0638], ["Si", 0.5016, 0.9976, 0.0673], ["Si", 0.5999, 0.698, 0.0664], ["Si", 0.6964, 0.3984, 0.0645], ["Si", 0.7979, 0.0999, 0.066], ["Si", 0.9024, 0.7996, 0.066], ["Si", 0.0039, 0.5014, 0.0644], ["C", 0.1486, 0.0521, 0.0349], ["C", 0.4529, 0.1425, 0.034], ["C", 0.3496, 0.4508, 0.0265], ["C", 0.6491, 0.5506, 0.032], ["C", 0.5521, 0.8486, 0.0351], ["C", 0.8506, 0.9497, 0.0349], ["C", 0.7431, 0.2466, 0.0305], ["C", 0.052, 0.35, 0.0315], ["C", 0.9577, 0.653, 0.0306], ["C", 0.2485, 0.7588, 0.0348], ["Si", 0.9942, 0.0153, 0.0032], ["Si", 0.302, 0.0903, 0.0032], ["Si", 0.2002, 0.373, 0.9945], ["Si", 0.5001, 0.5291, 0.9957], ["Si", 0.3985, 0.8109, 0.0035], ["Si", 0.7067, 0.8837, 0.0034], ["Si", 0.6015, 0.1605, 0.9986], ["Si", 0.8973, 0.3021, 0.0009], ["Si", 0.8033, 0.5971, 0.0009], ["Si", 0.1013, 0.7392, 0.9994], ["O", 0.0595, 0.3472, 0.4169], ["O", 0.4814, 0.4587, 0.5001], ["O", 0.9861, 0.6975, 0.8288], ["Si", 0.9925, 0.9953, 0.6248], ["O", 0.9239, 0.8936, 0.8795], ["Zn", 0.5316, 0.3188, 0.7737], ["O", 0.6317, 0.746, 0.5009], ["O", 0.8383, 0.1583, 0.8523], ["Si", 0.4762, 0.5645, 0.7199], ["O", 0.6265, 0.1365, 0.5969], ["O", 0.4024, 0.3448, 0.8968], ["O", 0.6641, 0.292, 0.8949], ["Si", 0.1512, 0.5769, 0.9247], ["O", 0.9469, 0.1564, 0.9783], ["Si", 0.3502, 0.0553, 0.4858], ["O", 0.4392, 0.7715, 0.4431], ["Si", 0.8972, 0.0052, 0.8422], ["O", 0.2118, 0.7422, 0.4173], ["Si", 0.5389, 0.3313, 0.9243], ["O", 0.859, 0.213, 0.5623], ["Zn", 0.105, 0.8849, 0.7075], ["O", 0.8953, 0.5776, 0.6291], ["O", 0.063, 0.5646, 0.7642], ["O", 0.8718, 0.4611, 0.48], ["O", 0.46, 0.4393, 0.6869], ["O", 0.7199, 0.6578, 0.5704], ["O", 0.4132, 0.9432, 0.6868], ["Si", 0.9699, 0.107, 0.5446], ["O", 0.4895, 0.9722, 0.4984], ["O", 0.6635, 0.0187, 0.978], ["O", 0.3186, 0.6055, 0.7332], ["O", 0.1836, 0.6814, 0.9607], ["O", 0.3492, 0.4516, 0.417], ["Zn", 0.2533, 0.5401, 0.7845], ["Si", 0.6742, 0.0444, 0.6356], ["Si", 0.3784, 0.4759, 0.867], ["O", 0.1538, 0.6359, 0.6075], ["O", 0.0397, 0.0263, 0.8176], ["O", 0.7833, 0.9289, 0.8153], ["Si", 0.6756, 0.5769, 0.8445], ["O", 0.8753, 0.9545, 0.4158], ["Zn", 0.564, 0.6021, 0.5366], ["O", 0.0574, 0.1732, 0.5091], ["O", 0.3087, 0.9915, 0.8039], ["O", 0.8388, 0.0458, 0.6362], ["Si", 0.16, 0.9859, 0.7857], ["Si", 0.8164, 0.5342, 0.5871], ["O", 0.3589, 0.1985, 0.6654], ["Si", 0.3174, 0.6079, 0.606], ["O", 0.9403, 0.5094, 0.5556], ["Zn", 0.7958, 0.7981, 0.5324], ["O", 0.8579, 0.7587, 0.7587], ["O", 0.1169, 0.8246, 0.7688], ["Si", 0.9718, 0.5503, 0.5082], ["Si", 0.9985, 0.708, 0.7804], ["O", 0.6046, 0.8956, 0.7595], ["O", 0.6473, 0.5522, 0.4165], ["Si", 0.4916, 0.8119, 0.6643], ["Zn", 0.0024, 0.3161, 0.4781], ["O", 0.5565, 0.4654, 0.9532], ["Si", 0.5142, 0.2966, 0.4927], ["Zn", 0.1368, 0.551, 0.7092], ["O", 0.5591, 0.2586, 0.4463], ["Zn", 0.1532, 0.1774, 0.6961], ["O", 0.7108, 0.4028, 0.5911], ["Si", 0.3364, 0.367, 0.6636], ["O", 0.0675, 0.7083, 0.6805], ["O", 0.3899, 0.724, 0.6345], ["O", 0.254, 0.2239, 0.9776], ["O", 0.5246, 0.5564, 0.8641], ["O", 0.1849, 0.3728, 0.6863], ["O", 0.4488, 0.6781, 0.9781], ["O", 0.6474, 0.9145, 0.4384], ["O", 0.3314, 0.4464, 0.6207], ["O", 0.1446, 0.4355, 0.9511], ["Si", 0.7023, 0.252, 0.5689], ["O", 0.3502, 0.9503, 0.9789], ["O", 0.9011, 0.9645, 0.5283], ["O", 0.3726, 0.2119, 0.5033], ["O", 0.3695, 0.0834, 0.4367], ["O", 0.6176, 0.1202, 0.6759], ["O", 0.7407, 0.4255, 0.8325], ["O", 0.789, 0.2534, 0.4179], ["O", 0.96, 0.7158, 0.5046], ["O", 0.0579, 0.0685, 0.5857], ["O", 0.1254, 0.4926, 0.4968], ["O", 0.6108, 0.8881, 0.6371], ["O", 0.9407, 0.6501, 0.4155], ["O", 0.2284, 0.9575, 0.4973], ["Si", 0.4649, 0.1039, 0.6945], ["Si", 0.9222, 0.7256, 0.8738], ["O", 0.1381, 0.0583, 0.7412], ["O", 0.0385, 0.8793, 0.978], ["O", 0.5954, 0.2039, 0.8164], ["O", 0.5444, 0.6975, 0.6966], ["O", 0.5569, 0.4965, 0.7565], ["Si", 0.5504, 0.8479, 0.4718], ["Si", 0.0221, 0.6863, 0.6332], ["Si", 0.7089, 0.2659, 0.8479], ["O", 0.1298, 0.0472, 0.4156], ["O", 0.85, 0.4495, 0.9783], ["O", 0.2656, 0.5729, 0.8896], ["O", 0.7718, 0.6563, 0.8773], ["O", 0.0111, 0.635, 0.9053], ["O", 0.5281, 0.2155, 0.9581], ["Si", 0.7207, 0.8174, 0.7836], ["O", 0.754, 0.7429, 0.9784], ["O", 0.3757, 0.6134, 0.5603], ["O", 0.3283, 0.4309, 0.8227], ["O", 0.6653, 0.6829, 0.8074], ["Zn", 0.2983, 0.5055, 0.5156], ["Zn", 0.0627, 0.8781, 0.4998], ["Zn", 0.4886, 0.0235, 0.7858], ["O", 0.088, 0.0212, 0.6641], ["O", 0.6301, 0.2551, 0.5253], ["O", 0.9757, 0.8327, 0.6152], ["O", 0.4566, 0.1621, 0.7398]]}, "definitions": "The barrier for holes is the channel's valence edge less the insulator's, and that for electrons is the insulator's conduction edge less the channel's. By our own rule, the glass's valence edge passes over one filled level for every 20 anions, which in oxides usually puts it 0.2 to 0.7 eV under the highest, and with nitrogen can put it further. Its conduction edge passes over up to as many empty levels that are spread over fewer than ten atoms.", "run_times": ["r²SCAN and HSE06 on the channel's crystal in our DFT code (8 atoms): 9 s on 16 vCPUs (AMD EPYC).", "melt, quench and vibrations of the glass with PET-MAD, 6 runs (119 atoms): 2,493 to 3,565 s each on 4 vCPUs (AMD EPYC).", "r²SCAN relaxation of the glass in our DFT code, 6 runs (119 atoms): 314 to 859 s each on 16 vCPUs (AMD EPYC).", "levels of the glass in our DFT code, once with HSE06 and twice with dielectric-dependent PBE0, 6 runs (119 atoms): 268 to 503 s each on 16 vCPUs (AMD EPYC, Intel Xeon).", "melt and quench of the insulator on the channel with PET-MAD, 10 runs (247 atoms): 660 to 1,842 s each on 16 vCPUs (AMD EPYC, Intel Xeon).", "r²SCAN relaxation of the stack in our DFT code, 10 runs (247 atoms): 121 to 263 s each on 16 vCPUs (AMD EPYC, Intel Xeon)."]}